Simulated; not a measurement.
{"formula": "HoCuS2", "space_group": "Pnma", "property": "electric field gradients and quadrupole couplings", "method": {"name": "r²SCAN", "program": "our DFT code", "known_error": "In our tests on 74 crystals, 83 quadrupole couplings of various elements lay typically 10% from the measured ones, and within 25% four times in five, though small ones can be far off."}, "notes": ["The gradients are for atoms at rest. Vzz is the tensor's principal value of largest size. A coupling is the size of eQVzz/h, for the isotope's tabulated quadrupole moment Q (Stone, IAEA, INDC(NDS)-0833, 2021). A site's number counts its element's sites in the structure's order.", "Any hyperfine field from the 4f moments of Ho is left out.", "The remaining notes are on the crystal's structure and ground state.", "Ho is calculated as trivalent, with its 4f electrons held in the core, so their moment and levels are left out. Its PAW file is pslibrary's, regenerated with an added f projector that was set by agreement with VASP.", "r²SCAN puts Cu's and Ag's filled d levels too high, so such a compound's gap is typically 0.6 to 1.1 eV too narrow, and can close."], "values": {"sites": {"Ho": {"Vzz_1e21_V_per_m2": null}, "Cu": {"Vzz_1e21_V_per_m2": -3.03, "asymmetry": 0.04, "Vzz_axis": "towards a neighbouring S", "isotope": "63Cu", "quadrupole_coupling_size_MHz": 16.1, "highest_NQR_line_MHz": 8.06}, "S1": {"Vzz_1e21_V_per_m2": 4.59, "asymmetry": 0.23, "isotope": "33S", "quadrupole_coupling_size_MHz": 7.7, "highest_NQR_line_MHz": 3.88}, "S2": {"Vzz_1e21_V_per_m2": -5.05, "asymmetry": 0.14, "isotope": "33S", "quadrupole_coupling_size_MHz": 8.47, "highest_NQR_line_MHz": 4.25}}}, "structure": {"cell": {"a": 13.345, "b": 3.925, "c": 6.225}, "sites": [["Ho", "4c", 0.1341, 0.25, 0.0007], ["Cu", "4c", 0.4562, 0.25, 0.1228], ["S", "4c", 0.2964, 0.25, 0.258], ["S", "4c", 0.4605, 0.25, 0.7453]], "relaxed_in": "r²SCAN", "starting_structure": "a calculated one from the Materials Project"}, "ground_state": {"method": "r²SCAN", "program": "our DFT code", "energy_above_hull_meV_per_atom": 0, "magnetic_order_without_4f_moments": "none"}, "notes_on_the_results": {"notes": ["In 10²¹ V/m², Vzz comes out as −2.21 (asymmetry 0.54) at Ho. That isn't given as a value, since the 4f electrons are frozen as a round shell, which leaves out their own gradient.", "Among the atoms of Cu, Vzz lies along 2 different directions.", "By Löwdin's projections, Cu's d orbitals hold 9.80 electrons, and dxy + dx²−y² − (dxz + dyz)/2 − dz² is −0.01, with z along the axis of Vzz. These counts move charge from anions to cations, so they compare only between sites with like neighbours, and to about 0.03 electron. A positive imbalance makes Vzz more positive, but uneven p orbitals, which aren't counted, often outweigh it.", "The remaining notes are on the crystal's structure and ground state.", "The crystal's relaxation began in space group P2_12_12_1 with 16 atoms in the primitive cell, and ended within 0.03 Å of the higher symmetry of space group Pnma."]}, "run_times": {"this_property": ["Our DFT code, r²SCAN single point with electric field gradients (16 atoms, 112 k-points): 38 s on 4 vCPUs (AMD EPYC).", "Our DFT code, r²SCAN single point (16 atoms, 112 k-points): 49 s on 4 vCPUs (AMD EPYC).", "Together these used 5.8 vCPU-minutes."]}}